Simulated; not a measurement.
{"formula": "Li2Ag2MgF6", "space_group": "C2/m", "property": "effective masses", "method": {"name": "r²SCAN without spin–orbit coupling or phonons, as the bare bands' conductivity masses, averaged over each edge's carriers at 300 K", "program": "The DFT code and BoltzTraP2 26.3.1", "known_error": "We have no test on bands as narrow as its holes', whose masses depend strongly on the functional, and whose real carriers often hop as small polarons, while in our tests the electrons' masses of 12 semiconductors were 8% off HSE06's."}, "notes": ["A carrier's mass is the harmonic mean over directions.", "The distance to the next band is the least at one k-point, among the states within 0.1 eV of the edge.", "Values are capped at 50 mₑ. A heavier mass is only rough, and the interpolation's noise can make it far too light.", "Coordinates of k are in the reciprocal axes of the conventional cell.", "The remaining notes are on the crystal's structure and ground state.", "r²SCAN puts Cu's and Ag's filled d levels too high, so such a compound's gap is typically 1 to 2 eV too narrow, and can close."], "structure": {"cell": {"a": 5.143, "b": 8.777, "c": 6.088, "beta": 109.1}, "sites": [["Li", "4g", 0, 0.3353, 0], ["Ag", "4h", 0, 0.174, 0.5], ["Mg", "2a", 0, 0, 0], ["F", "4i", 0.2524, 0, 0.8163], ["F", "8j", 0.2289, 0.1664, 0.1853]], "relaxed_in": "r²SCAN", "starting_structure": "a calculated one from the Alexandria database"}, "values": {"electron_mass_mₑ": 0.72, "electron_masses_by_direction_mₑ": {"at 5° from the normal to the ab plane": 0.61, "along b": 0.75, "at 5° from a": 0.84}, "electron_density_of_states_mass_mₑ": 0.72, "effective_density_of_conduction_states_at_300_K_per_cm3": 1.5e+19, "conduction_bottom_at": "Γ", "distance_to_the_next_conduction_band_eV": "over 5", "hole_mass_mₑ": 4.8, "hole_masses_by_direction_mₑ": {"at 5° from [101]": 1.9, "along b": 14, "at 15° from [10−1]": "over 50"}, "hole_density_of_states_mass_mₑ": 10, "effective_density_of_valence_states_at_300_K_per_cm3": 7.9e+20, "valence_top_at": "zone-boundary point k = (0, 1, 0)", "distance_to_the_next_valence_band_eV": 0.03}, "ground_state": {"method": "r²SCAN", "program": "dft", "energy_above_hull_meV_per_atom": 41, "magnetic_order": "none"}, "notes_on_the_results": {"notes": ["Electrons, whose edge lies at Γ: 0.61 mₑ at 5° from the normal to the ab plane, 0.75 along b and 0.84 at 5° from a, with a harmonic mean of 0.72. Their density-of-states mass, with all bands and valleys, is 0.72 mₑ. At the edge's own wavevector, the next band lies 6.04 eV higher. Among the states within 0.1 eV of the edge, that vertical distance falls to about 5.62 eV.", "Holes, whose edge lies at the zone-boundary point k = (0, 1, 0): 1.86 mₑ at 5° from [101], 14.3 along b and 64 at 15° from [10−1], with a harmonic mean of 4.81. Their density-of-states mass, with all bands and valleys, is 10.0 mₑ. At the edge's own wavevector, the next band lies 0.07 eV lower. Among the states within 0.1 eV of the edge, that vertical distance falls to about 0.03 eV."]}, "run_times": {"this_property": ["r²SCAN single point with band energies, 2 runs (11 atoms, 84 k-points): 25 s (bands at 129 k-points) and 25 s (bands at 108 k-points) on 4 vCPUs (Intel Xeon).", "r²SCAN single point with band energies, 3 runs (11 atoms, 84 k-points): from 6 s (bands at 309 k-points) to 13 s (bands at 320 k-points) on 16 vCPUs (Intel Xeon), summing to 30 s.", "BoltzTraP2, band interpolation and Boltzmann transport (11 atoms, 6 bands, 506 irreducible k-points): 12 s on 4 vCPUs (AMD EPYC).", "Together these used 12 vCPU-minutes."]}}